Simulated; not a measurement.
{"formula": "NaAlP2S6", "space_group": "Fdd2", "property": "electronic permittivity and Born charges", "method": {"name": "HSE06 perturbation theory, with the ions held, on the structure from r²SCAN", "program": "dft", "known_error": "In our tests of HSE06 on 19 crystals without moments, the electronic permittivity was typically 2% from the measured one, and at worst 35% too low."}, "notes": ["Those differ slightly, which adds to the error of any difference between the runs, and can by itself fail a check.", "The indices and the reflectance, at normal incidence, hold well below the gap and above the vibrations, and the polarisability is by Clausius and Mossotti's relation. A single permittivity is a mean over directions, and the single index and the reflectance follow from the mean electronic permittivity. The principal indices are listed lowest first, and the birefringence is their spread.", "Tensors have x along a and y in the plane of a and b, and a Born tensor is that of the atom at its site's listed position, with a row for each direction of the field. An element's sites are numbered in the structure's order.", "The structure's stability wasn't tested in HSE06.", "The remaining notes are on the crystal's structure and ground state.", "The gap in r²SCAN is typically 20 to 30% too narrow, by our tests."], "caution": "Some of these results are doubtful; see the notes after them.", "values": {"electronic_permittivity": 4.12, "refractive_index": 2.03, "principal_refractive_indices": [1.891, 2.007, 2.181], "birefringence": 0.29, "reflectance_below_the_gap": 0.116, "electronic_polarisability_Å3_per_formula_unit": 28.7, "electronic_permittivity_tensor": [[3.58, 0, 0], [0, 4.03, 0], [0, 0, 4.76]], "born_charges_e": [{"site": "Na", "mean": 1.17, "tensor": [[1.14, -0.38, 0], [-0.38, 1.16, 0], [0, 0, 1.2]]}, {"site": "Al", "mean": 2.88, "tensor": [[2.19, 0.94, 0], [0.74, 2.75, 0], [0, 0, 3.69]]}, {"site": "P", "mean": 2.01, "tensor": [[1.32, -0.28, -0.57], [-0.07, 2.05, 0.99], [0.17, 0.76, 2.67]]}, {"site": "S1", "mean": -1.28, "tensor": [[-0.91, -0.36, 0.52], [-0.31, -1.26, 0.29], [0.43, 0.36, -1.67]]}, {"site": "S2", "mean": -1.39, "tensor": [[-1.04, 0.07, 0.03], [-0.04, -1.01, -0.4], [0.05, -0.37, -2.13]]}, {"site": "S3", "mean": -1.37, "tensor": [[-1.03, 0.22, 0.54], [0.2, -1.74, -0.51], [0.33, -0.45, -1.32]]}]}, "structure": {"cell": {"a": 8.198, "b": 11.026, "c": 20.862}, "sites": [["Na", "8a", 0, 0, 0], ["Al", "8a", 0, 0, 0.3361], ["P", "16b", 0.1102, 0.4409, 0.6758], ["S", "16b", 0.0038, 0.2786, 0.8487], ["S", "16b", 0.03, 0.2392, 0.5099], ["S", "16b", 0.034, 0.267, 0.668]], "relaxed_in": "r²SCAN", "starting_structure": "a calculated one from the Materials Project"}, "ground_state": {"method": "r²SCAN", "program": "dft", "energy_above_hull_meV_per_atom": 0, "magnetic_order": "none"}, "notes_on_the_results": {"notes": ["The field's k-mesh was a little too coarse. So HSE06's response is corrected by two thirds of the change that r²SCAN shows from that mesh to a converged one, since HSE06's electronic permittivity changed by about that share in our tests. Uncorrected, the mean electronic permittivity is 4.06."]}, "run_times": {"this_property": ["HSE06 single point (20 atoms, 9 k-points): 26 s on 16 vCPUs (Intel Xeon).", "HSE06 DFPT permittivity and Born charges with their ground state (20 atoms, 9 k-points): 15 min on 16 vCPUs (Intel Xeon).", "r²SCAN DFPT permittivity and Born charges with their ground state (20 atoms, 9 k-points): 61 s on 16 vCPUs (Intel Xeon).", "r²SCAN DFPT permittivity and Born charges with their ground state (20 atoms, 24 k-points, further k-points of its own for the field's response): 28 s on 4 vCPUs (AMD EPYC 9R45).", "Together these used 4.4 vCPU-hours."]}}